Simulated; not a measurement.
{"formula": "YV2Co10", "space_group": "Immm", "property": "orbital make-up of the electronic states", "method": {"name": "r²SCAN, with Löwdin's projections of the states", "program": "our DFT code", "known_error": "In our tests on 61 crystals, our DFT code and VASP agreed within 0.05 eV on a centre and 1 point on a share nine times in ten, but another choice of orbitals often changes a share by 10 to 60% of itself, and typically moves a centre by 0.1 eV, or by 0.3 for an early metal's d and 0.7 for a metal's p."}, "notes": ["Our DFT code projects the states on free atoms' orbitals, made orthogonal by Löwdin's method, and our own script averages over energy, so counts and shares are approximate.", "A shell's centre is the mean energy of the middle 80% of its filled states, over all its element's atoms, and its marks are the means around their 10% and 90% points. Its count includes its share of the bonds, so a formally empty shell has one too.", "Energies are from the Fermi level, and states are counted down to −12 eV, or −17 for Y 4d and V 3d. A shell may have gaps between its marks, so its centre is a mean and needn't be a level. Weight in a distant band can pull a mark far out, and the centre too.", "Densities of states are of both spins, and are converged to about 5%, except beside narrow peaks and in dips. Those at the Fermi level are averaged over about 0.1 eV, so beside a steep edge they take in its tail.", "The rest of the states lies in shells that aren't named, such as most elements' outer s, or in no orbital, as between the atoms. Most metals' empty p shells aren't projected on, so their neighbours' counts and shares take in part of that weight.", "The d shell of Y is wide enough to take in part of the neighbours' states, so its weight in the filled states and at the Fermi level can be too high.", "The remaining notes are on the crystal's structure and ground state.", "r²SCAN puts the magnetic metals Cr, Fe and Co too low in energy beside many of their compounds, so one that has been made can seem unstable, most of all where that element is among its competing phases.", "r²SCAN can give a metal moments that are too large, or that the real one lacks, and can choose the wrong order."], "values": {"filled_shells": {"Y 4d": {"electrons_per_atom": 2.4, "centre_eV": -2.76, "lower_mark_eV": -5.4, "upper_mark_eV": -0.6}, "V 3d": {"electrons_per_atom": 4.0, "centre_eV": -2.0, "lower_mark_eV": -4.5, "upper_mark_eV": -0.4}, "Co 3d": {"electrons_per_atom": 7.8, "centre_eV": -2.84, "lower_mark_eV": -4.7, "upper_mark_eV": -1.0}}, "states_at_the_fermi_level_per_eV_per_atom": 0.81, "mean_states_per_eV_per_atom_in_ranges_from_the_fermi_level": {"−1.5 to 0 eV": 0.91, "−0.3 to 0 eV": 0.93, "0 to 0.3 eV": 1.04, "0 to 1.5 eV": 1.23}, "shares_at_the_fermi_level_percent": {"Co 3d": 69, "V 3d": 17, "Y 4d": 4, "the rest": 10}, "states_at_the_fermi_level_per_eV_per_atom_of_its_element": {"Y 4d": 0.41, "V 3d": 0.89, "Co 3d": 0.73}}, "structure": {"cell": {"a": 4.637, "b": 8.352, "c": 8.281}, "sites": [["Y", "2a", 0, 0, 0], ["V", "4i", 0, 0, 0.3653], ["Co", "4g", 0, 0.3601, 0], ["Co", "4h", 0, 0.2776, 0.5], ["Co", "4j", 0.5, 0, 0.2243], ["Co", "8k", 0.25, 0.25, 0.25]], "relaxed_in": "r²SCAN", "starting_structure": "a calculated one from the Materials Project"}, "ground_state": {"method": "r²SCAN", "program": "our DFT code", "energy_above_hull_meV_per_atom": 50, "magnetic_order": "ferrimagnetic"}, "notes_on_the_results": {"notes": ["Within 1.5 eV of the Fermi level the density of states, per eV and atom and averaged over about 0.1 eV, is highest (1.42) at +0.60 eV. Within 1.5 eV of the Fermi level it is lowest (0.75) at −1.05 eV."]}, "run_times": {"this_property": ["Our DFT code, r²SCAN single point with density of states (13 atoms, 9×9×9 k-mesh, 16×16×16 k-mesh for the density of states, spin-polarised): 2.6 min on 16 vCPUs (AMD EPYC)."]}}